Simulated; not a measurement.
{"material": "amorphous SiO₂/largely crystalline HfO₂ with an oxide layer of Y, at 3.6×10¹⁴ cations/cm²", "family": "thinner and thicker dipole layers between amorphous silica and largely crystalline hafnia", "design": {"dopant": "Y", "codopant": null, "share": 50, "cations": 4}, "added_cations_1e14_per_cm2": {"Y": 3.63}, "method": "Learned potentials made this structure. NEP89 quenched the two films, and PET-MAD relaxed them, and then, with every mass set to 25 u, melted the middle of the stack at 5000 K, held it at 3200 K for 4.5 ps, cooled it to 1400 K in 9 ps and then to 100 K, and relaxed it. r²SCAN at 500 eV (PAW, Γ point, dipole correction) then relaxed it for up to 12 steps, towards 0.12 eV/Å. Atoms tagged 0 stayed where the potentials put them, and those tagged 2 moved as one body. The undoped stacks' and crystalline oxides' values were calculated beforehand in the DFT code, with the same PAW files. A threshold shift is the vacuum step of a blank, which is the same stack with a layer of HfO₂, less this stack's. The blank's layer has as many cations as this one. What HSE06 adds to the blank is taken from a blank with eight. No cell was tested for whether bonds still join the silica to the hafnia.", "check_against_measurements": "At this dose the method failed its check. With La, Al and Y, mean shifts from the blank were 0.165 V off, where predicting no shift gives 0.166, though the three came out in the measured order. From the stack with no layer, which wasn't the check's zero, they were 0.05 V off. The measured values were interpolated or scaled from other doses, and the other elements and quantities are unchecked at this one. Measured with Y alone, in other stacks: −0.14 V for 0.1 nm of its oxide, and −0.22 V for 0.7 nm (Zheng et al., IEEE Transactions on Electron Devices, 2022).", "limits": "There is no silicon channel, gate metal or fixed charge, and the layer was put at the interface by hand. The potentials have no explicit long-range electrostatics. PET-MAD's energies favour large dipoles more than r²SCAN's do, so it probably exaggerates differences between layers. The slab's free faces can set its gap. The melt's height is fixed by an assumed volume for each oxide, which the added thickness mostly repeats.", "note": "This is one small glass. Its step scatters from glass to glass by 0.6 to 1.2 V, depending on the layer, so only the mean of many is a prediction. A state's shares are as the DFT code divides it among the atoms, and another division would give other shares.", "zero_of_the_shifts": "The blank only adds HfO₂ to HfO₂, which should shift nothing, yet its vacuum step lies 0.21 ± 0.05 V from that of the stack with no layer, for an unknown cause. So the zero of these shifts is unsure by about that much, and those from the blank were mostly more negative than the measured ones. This layer's mean shift is negative from the blank and positive from the stack with no layer, so the calculation doesn't show which way it moves a threshold.", "threshold_shift_of_all_cells_V": {"mean": -0.165, "standard_error": 0.071, "cells": 128, "mean_from_the_stack_with_no_layer": 0.048}, "r2SCAN": {"vacuum_step_hafnia_less_silica_eV": -0.296, "slab_gap_eV": 4.136, "highest_filled_state_shares": {"Si": 0.0, "O": 0.95, "Hf": 0.05, "Y": 0.0}, "lowest_empty_state_shares": {"Si": 0.1, "O": 0.61, "Hf": 0.2, "Y": 0.1}, "threshold_shift_V": -1.643, "largest_force_left_eV_per_angstrom": 0.09, "dopants": {"Y": {"effective_coordination_number": 4.75, "oxygen_bond_angstrom": 2.227, "share_of_its_oxygens_on_Si": 0.44, "share_of_its_oxygens_on_Hf": 0.75}}, "Si_O_Si_bridges": 44, "oxygens_on_one_Si": 8, "O_O_bonds": 0}, "structure_from_the_learned_potentials": {"cell_angstrom": [10.5, 10.5, 28.0], "elements": "Si O O Si O O O O O O O O O O Si O O O O Si O Si O Si O O O Si O O Si O Si Si O O O O O Si O O Si Si Si Si Si O O O O O O Si Si O O O Si Si Si Si O O O O O O Si Si O O O O O Hf O O Hf Hf O O O Hf Hf O Hf O Hf O O Hf O O O O O O O O O O Hf Hf O Hf O Hf Hf Hf O O Hf O O O O O O O O Hf O O O O O O Hf O O Hf O Hf Hf O Hf O Hf Hf Hf O O O Y O Y Y O O Y O O O", "tags": "0110000011001011011111110101001001100110111010111110011011000011000001101222211212122212221112222212212111211111211122111211212112221111222121221111111111", "positions_angstrom": [[5.218, 5.362, 8.068], [0.494, 8.576, 14.743], [8.678, 3.665, 9.525], [4.324, 3.213, 6.179], [1.137, 1.319, 5.995], [6.629, 0.207, 6.197], [0.399, 10.289, 8.149], [4.559, 6.758, 7.509], [8.189, 6.356, 9.766], [4.949, 0.923, 13.452], [2.836, 3.386, 5.537], [2.194, 7.564, 6.725], [1.057, 8.077, 9.686], [7.838, 1.337, 8.314], [2.312, 3.761, 9.182], [10.499, 5.622, 10.039], [4.456, 1.588, 6.308], [9.037, 8.924, 9.878], [4.704, 6.676, 11.947], [8.267, 1.494, 12.794], [5.352, 5.233, 9.658], [4.461, 9.757, 9.523], [3.924, 0.044, 10.885], [5.155, 3.743, 10.357], [0.028, 6.51, 5.576], [9.886, 1.291, 13.229], [10.154, 7.907, 7.73], [0.495, 2.371, 13.714], [5.563, 3.87, 5.303], [4.366, 4.037, 7.601], [1.682, 3.55, 12.04], [4.326, 9.26, 6.356], [7.028, 4.199, 6.005], [9.177, 5.182, 9.2], [9.639, 7.541, 11.978], [3.38, 8.829, 8.721], [7.637, 2.713, 6.213], [5.448, 8.593, 10.089], [7.701, 0.062, 13.344], [1.472, 2.885, 6.273], [2.154, 6.675, 11.308], [7.212, 7.766, 11.683], [5.631, 7.954, 11.556], [0.607, 7.782, 6.406], [1.355, 6.492, 9.935], [0.201, 0.11, 6.528], [8.574, 7.584, 10.787], [5.328, 3.796, 11.92], [1.921, 2.143, 12.893], [7.713, 2.728, 13.682], [4.782, 8.28, 15.264], [1.792, 2.91, 7.865], [9.182, 0.542, 6.216], [3.209, 6.251, 12.408], [7.768, 2.306, 9.664], [9.522, 5.233, 7.626], [6.218, 2.73, 9.684], [1.339, 3.415, 10.484], [10.381, 8.952, 8.962], [7.81, 1.194, 6.713], [5.103, 0.162, 6.749], [3.623, 8.076, 7.295], [2.254, 5.421, 9.008], [8.146, 1.641, 11.144], [5.194, 0.178, 8.357], [0.514, 9.245, 5.692], [6.644, 5.122, 7.3], [0.252, 3.848, 5.8], [9.777, 5.136, 6.039], [4.09, 10.361, 12.54], [3.676, 3.24, 9.895], [8.309, 4.967, 5.317], [5.207, 2.212, 17.957], [5.438, 8.483, 20.872], [5.439, 5.764, 20.688], [1.941, 7.018, 22.27], [1.94, 5.764, 20.688], [0.288, 3.852, 12.919], [8.871, 5.316, 18.417], [5.436, 1.763, 22.261], [6.023, 0.097, 16.38], [3.686, 0.47, 22.626], [1.924, 4.539, 17.089], [7.187, 9.6, 21.158], [0.188, 4.355, 21.176], [1.935, 3.238, 20.879], [6.062, 9.774, 14.634], [7.184, 2.91, 22.696], [8.935, 1.763, 22.264], [8.937, 3.241, 20.883], [0.169, 4.281, 19.037], [5.206, 6.25, 18.704], [7.065, 4.908, 19.052], [7.187, 8.164, 22.692], [1.931, 0.514, 20.675], [8.942, 5.769, 20.694], [8.934, 0.516, 20.675], [1.94, 8.485, 20.872], [10.477, 6.727, 18.247], [0.185, 2.909, 22.697], [5.436, 0.512, 20.674], [5.017, 5.357, 16.916], [3.687, 4.353, 21.168], [1.937, 0.182, 18.323], [10.341, 1.206, 17.854], [5.498, 0.329, 18.316], [3.689, 8.166, 22.691], [1.953, 6.064, 18.52], [9.15, 10.19, 18.342], [2.548, 8.62, 15.097], [2.334, 2.102, 17.823], [8.337, 6.271, 16.621], [5.438, 7.016, 22.271], [5.244, 9.126, 12.625], [3.751, 10.062, 18.954], [3.74, 3.592, 15.286], [7.184, 0.468, 22.631], [3.691, 5.721, 22.643], [2.867, 9.776, 13.403], [10.343, 5.832, 14.997], [7.397, 8.234, 14.714], [3.688, 9.601, 21.154], [0.505, 2.817, 15.26], [2.289, 9.911, 16.567], [7.189, 5.721, 22.648], [9.096, 3.78, 17.061], [8.939, 8.487, 20.88], [0.359, 9.505, 19.063], [0.475, 3.032, 17.426], [5.438, 3.237, 20.877], [0.196, 5.722, 22.651], [1.934, 1.763, 22.263], [3.469, 7.232, 18.754], [3.905, 3.53, 17.301], [6.287, 6.825, 15.884], [6.595, 5.128, 14.72], [0.189, 9.603, 21.156], [0.183, 0.468, 22.631], [8.941, 7.02, 22.276], [10.245, 7.393, 16.329], [7.187, 4.355, 21.173], [2.822, 4.617, 12.58], [3.685, 2.91, 22.692], [0.192, 8.166, 22.69], [1.933, 5.115, 14.99], [2.866, 6.792, 13.874], [9.21, 8.87, 13.568], [8.645, 4.503, 15.037], [6.243, 7.569, 17.723], [7.232, 10.051, 18.993], [5.452, 3.274, 13.914], [1.849, 7.049, 16.423], [9.205, 9.081, 16.783], [3.628, 4.632, 19.041]]}, "structure_after_r2SCAN": {"cell_angstrom": [10.5, 10.5, 28.0], "elements": "Si O O Si O O O O O O O O O O Si O O O O Si O Si O Si O O O Si O O Si O Si Si O O O O O Si O O Si Si Si Si Si O O O O O O Si Si O O O Si Si Si Si O O O O O O Si Si O O O O O Hf O O Hf Hf O O O Hf Hf O Hf O Hf O O Hf O O O O O O O O O O Hf Hf O Hf O Hf Hf Hf O O Hf O O O O O O O O Hf O O O O O O Hf O O Hf O Hf Hf O Hf O Hf Hf Hf O O O Y O Y Y O O Y O O O", "tags": "0110000011001011011111110101001001100110111010111110011011000011000001101222211212122212221112222212212111211111211122111211212112221111222121221111111111", "positions_angstrom": [[5.218, 5.362, 8.068], [0.771, 8.3, 14.572], [8.669, 3.671, 9.526], [4.324, 3.213, 6.179], [1.137, 1.319, 5.995], [6.629, 0.207, 6.197], [0.399, 10.289, 8.149], [4.559, 6.758, 7.509], [8.243, 6.379, 9.713], [5.081, 0.793, 13.362], [2.836, 3.386, 5.537], [2.194, 7.564, 6.725], [1.054, 8.075, 9.674], [7.838, 1.337, 8.314], [2.326, 3.763, 9.156], [10.522, 5.587, 10.054], [4.456, 1.588, 6.308], [9.039, 8.94, 9.871], [4.714, 6.566, 11.723], [8.415, 1.282, 12.657], [5.403, 5.18, 9.64], [4.494, 9.73, 9.496], [3.967, 0.007, 10.845], [5.169, 3.71, 10.363], [0.028, 6.51, 5.576], [10.029, 0.928, 13.101], [10.154, 7.907, 7.73], [0.63, 2.052, 13.556], [5.563, 3.87, 5.303], [4.366, 4.037, 7.601], [1.642, 3.402, 11.901], [4.326, 9.26, 6.356], [7.028, 4.199, 6.005], [9.198, 5.175, 9.202], [9.662, 7.55, 11.959], [3.38, 8.829, 8.721], [7.637, 2.713, 6.213], [5.514, 8.561, 9.976], [7.774, -0.115, 13.162], [1.472, 2.885, 6.273], [2.151, 6.724, 11.305], [7.202, 7.631, 11.613], [5.648, 7.852, 11.418], [0.607, 7.782, 6.406], [1.352, 6.494, 9.943], [0.201, 0.11, 6.528], [8.592, 7.587, 10.777], [5.292, 3.787, 11.93], [2.019, 1.971, 12.655], [7.931, 2.528, 13.549], [4.962, 8.066, 15.117], [1.792, 2.91, 7.865], [9.182, 0.542, 6.216], [3.257, 6.131, 12.268], [7.802, 2.286, 9.656], [9.522, 5.233, 7.626], [6.242, 2.664, 9.76], [1.284, 3.329, 10.354], [10.381, 8.952, 8.962], [7.81, 1.194, 6.713], [5.103, 0.162, 6.749], [3.623, 8.076, 7.295], [2.271, 5.424, 9.02], [8.296, 1.529, 11.036], [5.194, 0.178, 8.357], [0.514, 9.245, 5.692], [6.644, 5.122, 7.3], [0.252, 3.848, 5.8], [9.777, 5.136, 6.039], [4.157, 10.279, 12.482], [3.677, 3.239, 9.891], [8.309, 4.967, 5.317], [5.412, 1.961, 17.744], [5.631, 8.198, 20.623], [5.632, 5.479, 20.439], [2.134, 6.733, 22.02], [2.134, 5.48, 20.439], [0.232, 3.515, 12.795], [9.072, 5.054, 18.164], [5.629, 1.478, 22.012], [6.238, -0.117, 16.198], [3.879, 0.185, 22.377], [2.114, 4.276, 16.909], [7.38, 9.316, 20.909], [0.382, 4.071, 20.926], [2.128, 2.953, 20.63], [6.195, 9.563, 14.464], [7.378, 2.625, 22.446], [9.128, 1.478, 22.015], [9.131, 2.956, 20.634], [0.323, 3.996, 18.804], [5.432, 5.971, 18.464], [7.274, 4.617, 18.789], [7.38, 7.88, 22.443], [2.124, 0.23, 20.426], [9.135, 5.484, 20.445], [9.128, 0.231, 20.426], [2.133, 8.2, 20.622], [10.679, 6.467, 18.053], [0.379, 2.625, 22.448], [5.629, 0.227, 20.425], [5.197, 5.119, 16.662], [3.881, 4.068, 20.919], [2.119, -0.042, 18.159], [10.505, 0.964, 17.67], [5.694, 0.076, 18.131], [3.883, 7.882, 22.441], [2.178, 5.827, 18.312], [9.342, 9.912, 18.068], [2.776, 8.404, 14.972], [2.527, 1.856, 17.617], [8.592, 6.064, 16.36], [5.632, 6.732, 22.022], [5.249, 8.991, 12.508], [3.943, 9.802, 18.719], [3.923, 3.331, 15.1], [7.378, 0.183, 22.382], [3.884, 5.436, 22.394], [2.949, 9.686, 13.345], [10.658, 5.579, 14.805], [7.554, 8.081, 14.541], [3.882, 9.316, 20.905], [0.745, 2.449, 15.091], [2.47, 9.686, 16.414], [7.382, 5.437, 22.399], [9.318, 3.564, 16.764], [9.132, 8.203, 20.631], [0.538, 9.226, 18.8], [0.658, 2.77, 17.206], [5.632, 2.952, 20.627], [0.389, 5.437, 22.402], [2.128, 1.478, 22.013], [3.711, 6.967, 18.556], [4.079, 3.243, 17.115], [6.521, 6.612, 15.671], [6.847, 4.937, 14.508], [0.383, 9.318, 20.907], [0.376, 0.183, 22.382], [9.134, 6.735, 22.027], [10.499, 7.122, 16.134], [7.381, 4.07, 20.924], [2.716, 4.534, 12.4], [3.879, 2.626, 22.443], [0.386, 7.881, 22.441], [2.229, 4.901, 14.859], [3.112, 6.597, 13.781], [9.437, 8.869, 13.613], [8.913, 4.318, 14.744], [6.514, 7.288, 17.527], [7.436, 9.77, 18.746], [5.676, 3.084, 13.84], [2.096, 6.803, 16.285], [9.458, 8.889, 16.429], [3.84, 4.368, 18.808]]}, "run_times": ["melt and quench of 2 cells with the learned potential PET-MAD, 64 runs (154 atoms): 2,004 to 4,438 s each on 4 vCPUs (AMD EPYC, Intel Xeon).", "r²SCAN relaxation, 128 runs (154 atoms): 98 to 738 s each on 16 vCPUs (AMD EPYC, Intel Xeon).", "HSE06 single point, 4 runs (154 atoms): 364 to 607 s each on 16 vCPUs (AMD EPYC)."]}